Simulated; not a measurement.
{"formula": "Ag2F5", "space_group": "P-1", "property": "orbital make-up of the electronic states", "method": {"name": "r²SCAN, with Löwdin's projections of the states", "program": "our DFT code", "known_error": "In our tests on 61 crystals, our DFT code and VASP agreed within 0.05 eV on a centre and 1 point on a share nine times in ten, but another choice of orbitals often changes a share by 10 to 60% of itself, and typically moves a centre by 0.1 eV, or by 0.3 for an early metal's d and 0.7 for a metal's p."}, "notes": ["Our DFT code projects the states on free atoms' orbitals, made orthogonal by Löwdin's method, and our own script averages over energy, so counts and shares are approximate.", "A shell's centre is the mean energy of the middle 80% of its filled states, over all its element's atoms, and its marks are the means around their 10% and 90% points. Its count includes its share of the bonds, so a formally empty shell has one too.", "What a shell has below the lowest energy that is counted, as in the 2s bands of N, O and F, is left out, so its count can be short.", "Energies are from the valence-band top, and states are counted down to −12 eV. A shell may have gaps between its marks, so its centre is a mean and needn't be a level. Weight in a distant band can pull a mark far out, and the centre too.", "The shares of the highest filled and the lowest empty state are means over any states that are degenerate with them. Those within 0.3 eV can differ, since a flatter band nearby can outweigh that state.", "The rest of the states lies in shells that aren't named, such as most elements' outer s, or in no orbital, as between the atoms. Most metals' empty p shells aren't projected on, so their neighbours' counts and shares take in part of that weight.", "The remaining notes are on the crystal's structure and ground state.", "r²SCAN can choose the wrong magnetic order, or give one to a crystal that really has none."], "caution": "The crystal's structure or ground state is in some doubt; see the notes after the results.", "values": {"filled_shells": {"Ag 4d": {"electrons_per_atom": 9.1, "centre_eV": -3.04, "lower_mark_eV": -5.8, "upper_mark_eV": -0.9}, "F 2p": {"electrons_per_atom": 5.6, "centre_eV": -3.18, "lower_mark_eV": -5.6, "upper_mark_eV": -1.2}}, "shares_within_0.3_eV_of_the_valence_band_top_percent": {"Ag 4d": 53, "F 2p": 45, "the rest": 3}, "shares_within_0.3_eV_of_the_conduction_band_bottom_percent": {"Ag 4d": 53, "F 2p": 42, "the rest": 5}, "shares_of_the_highest_filled_state_percent": {"Ag 4d": 52, "F 2p": 46, "the rest": 2}, "shares_of_the_lowest_empty_state_percent": {"Ag 4d": 57, "F 2p": 39, "the rest": 4}}, "structure": {"cell": {"a": 4.923, "b": 7.373, "c": 11.178, "alpha": 88.72, "beta": 90.75, "gamma": 105.72}, "sites": [["Ag", "1a", 0, 0, 0], ["Ag", "1b", 0, 0, 0.5], ["Ag", "1c", 0, 0.5, 0], ["Ag", "1g", 0, 0.5, 0.5], ["Ag", "2i", 0.455, 0.2876, 0.2672], ["Ag", "2i", 0.4561, 0.7786, 0.2517], ["F", "2i", 0.0151, 0.6594, 0.6355], ["F", "2i", 0.069, 0.7766, 0.9234], ["F", "2i", 0.1164, 0.6256, 0.1599], ["F", "2i", 0.1639, 0.7304, 0.4079], ["F", "2i", 0.2103, 0.0551, 0.6595], ["F", "2i", 0.3092, 0.1677, 0.9133], ["F", "2i", 0.3439, 0.0497, 0.1845], ["F", "2i", 0.3878, 0.1457, 0.4191], ["F", "2i", 0.4414, 0.4749, 0.6483], ["F", "2i", 0.47, 0.5724, 0.8803]], "relaxed_in": "r²SCAN", "starting_structure": "a measured one from the Crystallography Open Database"}, "ground_state": {"method": "r²SCAN", "program": "our DFT code", "energy_above_hull_meV_per_atom": 0, "magnetic_order": "ferrimagnetic"}, "notes_on_the_results": {"notes": ["The remaining notes are on the crystal's structure and ground state.", "Its opposed Ag moments are equal, as in an antiferromagnet, and it counts as ferrimagnetic only because no symmetry relates their sites.", "Against the structure on which the magnetic orders were first compared, the lowest one's relaxation strains the crystal by up to 1.1% and shifts atoms by up to 0.15 Å.", "Without a U, the gap in r²SCAN of a compound with moments on an open d shell can be several times too narrow."]}, "run_times": {"this_property": ["Our DFT code, r²SCAN single point with density of states (28 atoms, 72 k-points, 480-point k-mesh for the density of states, spin-polarised): 3.1 min on 16 vCPUs (AMD EPYC)."]}}